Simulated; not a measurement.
{"formula": "Sc2VTe4", "space_group": "Cm", "property": "lattice thermal conductivity", "of": {"temperature_K": 300}, "method": {"name": "the phonons' Boltzmann equation with three-phonon, four-phonon and isotope scattering but none by spins, and wave-like tunnelling between branches, on forces from r²SCAN+rVV10", "program": "The DFT code, phono3py 4.13 and FourPhonon 1.3, with our own scripts for the force constants", "known_error": "In our test of r²SCAN near 300 K on 44 crystals that are bonded in three dimensions, it lay typically 13% above single crystals' measured values and 50% above polycrystals', and one in ten was off by a factor of 2. None of those was a metal or a magnet, or held hydrogen."}, "notes": ["The crystal is taken as perfectly ordered, and any mixing of its elements on one kind of site, as in a solid solution, would usually lower the conductivity, and greatly if their masses differ widely.", "The conductivity is a mean over directions, for the perfect lattice as it is at 0 K, whether or not that survives to this temperature.", "The strongest bonds set the cubic forces' share, which says little of a loosely held atom.", "The carriers' medians are weighted by the heat that each mode carries, and that of the free path needn't be the product of the other two. These medians follow whichever modes still carry the heat, so more scattering can raise them.", "Branches are counted from the lowest at each wavevector.", "The phonons' mesh has 1,530 wavevectors, and a listed mode's share of the heat is that of all its equivalent wavevectors together. The modes nearest Γ also stand for the longer waves that the mesh misses, so their shares, and those of the lowest frequencies, depend on the mesh.", "Tunnelling between branches is in the conductivity, and is left out of the shares of the heat and of the medians.", "An element's sites are numbered in the order in which the structure lists them.", "The heat capacity and the diffusivity too are the vibrations' alone.", "Wavevectors q are in the reciprocal axes of the conventional cell.", "The values leave out spin–orbit coupling.", "The remaining notes are on the crystal's structure and ground state.", "Without a U, the gap in r²SCAN+rVV10 of a compound with moments on an open d shell can be several times too narrow.", "With spin–orbit coupling a gap in r²SCAN+rVV10 is usually too narrow, so it needn't be nearer the real one than the gap without.", "r²SCAN+rVV10 can choose the wrong magnetic order, or give one to a crystal that really has none."], "caution": "Some of these results are doubtful; see the notes after them.", "structure": {"cell": {"a": 14.959, "b": 4.059, "c": 7.108, "beta": 117.18}, "sites": [["Sc", "2a", 0, 0, 0], ["Sc", "2a", 0.2602, 0, 0.2872], ["V", "2a", 0.5125, 0, 0.5727], ["Te", "2a", 0.139, 0, 0.8323], ["Te", "2a", 0.3717, 0, 0.7386], ["Te", "2a", 0.6246, 0, 0.3267], ["Te", "2a", 0.8949, 0, 0.2702]], "relaxed_in": "r²SCAN+rVV10", "starting_structure": "a calculated one, made by putting other elements into a structure from the Materials Project or the Crystallography Open Database and relaxing it with the learned potential PET-OMat"}, "values": {"conductivity_W_per_m_K": 4.3, "conductivity_by_axis_W_per_m_K": {"a": 3.6, "b": 5.5, "c": 3.4}, "principal_conductivities_W_per_m_K": [3.3, 4.1, 5.5], "isotopically_pure_conductivity_W_per_m_K": 4.4, "conductivity_in_100_nm_grains_W_per_m_K": 2.7, "conductivity_by_axis_within_one_100_nm_grain_W_per_m_K": {"a": 2.2, "b": 3.7, "c": 2.0}, "frequency_below_which_heat_is_carried_in_100_nm_grains_cm-1": {"50%": 53, "90%": 95}, "percent_of_heat_by_the_lowest_three_branches_in_100_nm_grains": 76, "lattice_thermal_diffusivity_mm2_per_s": 3.0, "isochoric_heat_capacity_MJ_per_m3_K": 1.44, "heat_carriers": {"median_free_path_nm": 46, "median_speed_km_per_s": 2.0, "median_lifetime_ps": 24, "percent_of_heat_capacity_that_carries_half_the_heat": 1.6}, "frequency_below_which_heat_is_carried_cm-1": {"50%": 44, "90%": 82}, "percent_of_heat_by_frequency_cm-1": {"0 to 20": 17, "20 to 40": 26, "40 to 60": 32, "60 to 80": 15, "80 to 100": 5, "100 to 120": 2, "over 120": 4}, "percent_of_heat_by_branch": {"1": 30, "2": 25, "3": 29, "4": 3, "5": 3, "6": 3, "7 to 21": 7}, "modes_that_carry_the_most_heat": [{"branch": 3, "at": "q = (0, 1/17, 0)", "equivalent_wavevectors": 2, "frequency_cm-1": 19, "speed_km_per_s": 3.9, "lifetime_ps": 140, "percent_of_heat": 2.6}, {"branch": 3, "at": "q = (1/5, 0, 0)", "equivalent_wavevectors": 2, "frequency_cm-1": 20, "speed_km_per_s": 3.9, "lifetime_ps": 140, "percent_of_heat": 2.5}, {"branch": 1, "at": "q = (1/5, 1/17, 0)", "equivalent_wavevectors": 4, "frequency_cm-1": 15, "speed_km_per_s": 2.1, "lifetime_ps": 160, "percent_of_heat": 1.5}, {"branch": 3, "at": "q = (0, 0, 1/9)", "equivalent_wavevectors": 2, "frequency_cm-1": 24, "speed_km_per_s": 4.0, "lifetime_ps": 67, "percent_of_heat": 1.4}, {"branch": 3, "at": "q = (1/5, 1/17, −1/9)", "equivalent_wavevectors": 4, "frequency_cm-1": 28, "speed_km_per_s": 3.6, "lifetime_ps": 46, "percent_of_heat": 1.3}, {"branch": 3, "at": "q = (0, 1/17, 1/9)", "equivalent_wavevectors": 4, "frequency_cm-1": 31, "speed_km_per_s": 3.9, "lifetime_ps": 34, "percent_of_heat": 1.1}, {"branch": 2, "at": "q = (1/5, 0, −1/9)", "equivalent_wavevectors": 2, "frequency_cm-1": 13, "speed_km_per_s": 2.4, "lifetime_ps": 140, "percent_of_heat": 1.1}, {"branch": 1, "at": "q = (0, 1/17, 0)", "equivalent_wavevectors": 2, "frequency_cm-1": 10, "speed_km_per_s": 2.1, "lifetime_ps": 180, "percent_of_heat": 1.0}], "heat_capacity_weighted_anharmonic_linewidth_percent_of_frequency": 1.2, "cubic_forces_at_classical_thermal_displacements_percent_of_harmonic": 19, "four_phonon_percent_of_heat_carrying_phonons_scattering": 5, "tunnelling_percent_of_conductivity": 2}, "ground_state": {"method": "r²SCAN+rVV10", "program": "dft", "energy_above_hull_meV_per_atom": 11, "magnetic_order": "antiferromagnetic"}, "notes_on_the_results": {"notes": ["The force constants were fitted to the forces in 100 randomly displaced supercells, without the long-range forces of Born charges, which couldn't be calculated.", "The direction of the lowest principal value lies 23° from c.", "The forces are those of the antiferromagnetic state that was calculated, at 0 K. Its spins then have less symmetry than the crystal, so the fit averages the force constants over their domains, and misses the harmonic forces by 1.1%. Heat that the spins carry is left out, and so is their scattering of phonons. That scattering would lower the lattice's part, above all where the spins are disordered. In our test at 300 K, MnF₂, MnO and MnTe, and NiO and Fe₂O₃ with a U, came out at 0.7 to 1.4 times their measured conductivities, but Cr₂O₃ at 3.4 times.", "The conductivity would be 5% higher without four-phonon scattering, and unchanged in the relaxation-time approximation.", "Our own correction for the longest sound waves, which phono3py's mesh samples poorly, gives 9% of the conductivity.", "The grains' walls are taken to scatter every phonon. The conductivity in grains includes 0.08 W/(m K) of tunnelling, which was calculated again with the walls' scattering added to the modes' widths. The values by axis within one grain include tunnelling.", "By the fitted force constants, the lowest optical mode at Γ is 69 cm⁻¹, moving the atoms mostly along b, with 81% of its kinetic energy on Te (45% on Te2 and 25% on Te1) and 13% on Sc (12% on Sc1); and the lowest mode of the waves that double the cell, at q = (1, 0, 1/2), is 39 cm⁻¹, with 78% of its kinetic energy on Te (23% on Te2 and 23% on Te1) and 14% on Sc. Under 40 cm⁻¹ the fit can be off by tens of cm⁻¹, and can hide a weak instability. A mode can be low because its atoms are heavy, so these shares needn't show which atom is held most loosely.", "A separate calculation of its harmonic spectrum, by frozen waves, found no imaginary mode at its own wavevectors."]}, "run_times": {"this_property": ["Drawing of randomly displaced supercells: 1 s on 4 vCPUs (Intel Xeon).", "r²SCAN+rVV10 single point, 104 runs (spin-polarised): from 18 s (70 atoms, 3 k-points) to 1.8 min (70 atoms, 12 k-points) on 16 vCPUs (AMD EPYC), summing to 77 min.", "PBEsol+U single point, 4 runs (14 atoms, spin-polarised): from 14 s (18 k-points, light settings) to 39 s (36 k-points) on 4 vCPUs (AMD EPYC), summing to 98 s.", "PBEsol+U single point, 2 runs (14 atoms, spin-polarised): 26 s (120 k-points) and 34 s (144 k-points) on 16 vCPUs (AMD EPYC).", "PBEsol+U search for the lowest filling of the orbitals, 2 runs (14 atoms, 8 k-points, spin-polarised, light settings): 9 to 16 s each on 4 vCPUs (AMD EPYC).", "PBEsol+U relaxation (14 atoms, 48 k-points, spin-polarised, 5 steps): 33 s on 16 vCPUs (AMD EPYC).", "PBEsol+U single point with band energies, 2 runs (14 atoms, 120 k-points, spin-polarised): 48 s (bands at 59 k-points) and 70 s (bands at 203 k-points) on 16 vCPUs (AMD EPYC).", "phono3py and FourPhonon, phonon Boltzmann transport with three-phonon scattering and randomly sampled four-phonon processes, after a fit of force constants to given forces (7 atoms, 1,530 three-phonon q-points): 5.0 min on 16 vCPUs (AMD EPYC).", "Together these used 23 vCPU-hours."]}}